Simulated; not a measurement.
{"formula": "CuAgAuZn3", "space_group": "P2_1/m", "property": "plasma frequency and Fermi velocity", "method": {"name": "r²SCAN", "program": "The DFT code and BoltzTraP2 26.3.1", "known_error": "In our tests on 28 metals, its plasma frequencies missed the measured ones by 13% in the median and were mostly too high, most of all in the magnets Fe and FeSn, at 1.7 and 2.6 times the measured."}, "notes": ["BoltzTraP2 interpolated the bands from 13478 irreducible k-points. The sums over the Fermi surface are at 300 K, without spin–orbit coupling. The plasma frequency is Drude's, unscreened. All electrons are taken to have one mean free path λ, which isn't calculated. Correlations that make electrons heavier are left out."], "caution": "The crystal's structure or ground state is in some doubt; see the notes after the results.", "values": {"plasma_frequency_eV": 8.09, "rms_fermi_velocity_1e5_m_per_s": 11.7, "resistivity_times_mean_free_path_1e-16_ohm_m2": 9.18, "lowest_plasma_frequency_eV": 7.71, "highest_plasma_frequency_eV": 8.45, "resistivity_times_mean_free_path_along_best_axis_1e-16_ohm_m2": 8.63, "resistivity_times_mean_free_path_along_worst_axis_1e-16_ohm_m2": 10.0}, "structure": {"cell": {"a": 7.94, "b": 2.85, "c": 8.263, "beta": 106.8}, "sites": [["Cu", "2e", 0.1352, 0.25, 0.2789], ["Ag", "2e", 0.1169, 0.25, 0.6234], ["Au", "2e", 0.6235, 0.25, 0.1355], ["Zn", "2e", 0.1133, 0.25, 0.9497], ["Zn", "2e", 0.635, 0.25, 0.796], ["Zn", "2e", 0.6373, 0.25, 0.4791]], "relaxed_in": "r²SCAN", "starting_structure": "a calculated one from the Alexandria database"}, "ground_state": {"method": "r²SCAN", "program": "dft", "energy_above_hull_meV_per_atom": 109, "magnetic_order": "none"}, "notes_on_the_results": {"notes": ["The plasma frequency is 8.45 eV at 18° from a, 8.10 along b and 7.71 at 18° from the normal to the ab plane, with a root mean square of 8.09. On their own k-mesh, these sums have 0.27 states per eV and atom at the Fermi level.", "The resistivity times λ is 8.63 × 10⁻¹⁶ Ω m² along b, 8.99 at 14° from a and 10.0 at 14° from the normal to the ab plane, with a harmonic mean of 9.18.", "The remaining notes are on the crystal's structure and ground state.", "Started from a learned potential's guess instead, DFT relaxes the crystal into another form, with space group P2_1/m and 14.60 Å³ per atom, which is 68 meV per atom lower, and which the energy above the hull doesn't count."]}, "run_times": {"this_property": ["r²SCAN single point with band energies, 30 runs (12 atoms, 240 k-points): from 12 s (bands at 117 k-points) to 77 s (bands at 1,037 k-points) on 16 vCPUs, summing to 20 min.", "BoltzTraP2, band interpolation and Boltzmann transport, 4 runs (12 atoms, 7 bands): from 11 s (325 irreducible k-points) to 33 s (2,376 irreducible k-points) on 4 vCPUs (AMD EPYC), summing to 75 s.", "BoltzTraP2, band interpolation and Boltzmann transport, 2 runs (12 atoms, 7 bands): 92 s (6,341 irreducible k-points) and 9.2 min (13,478 irreducible k-points) on 32 vCPUs.", "Together these used 11 vCPU-hours."]}}